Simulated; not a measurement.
{"formula": "Sr2PuHfO6", "space_group": "C2/m", "property": "effective masses", "method": {"name": "r²SCAN without spin–orbit coupling or phonons, as the bare bands' conductivity masses, averaged over each edge's carriers at 300 K", "program": "The DFT code and BoltzTraP2 26.3.1"}, "notes": ["A carrier's mass is the harmonic mean over directions.", "The distance to the next band is the least at one k-point, among the states within 0.1 eV of the edge.", "A density-of-states mass is that of one band with both spins which would hold as many carriers.", "The moments are held in their order, which a real crystal may have lost at 300 K. Another order, even of nearly the same energy, can halve or double a heavy mass.", "In reality an actinide's 5f bands are much changed by spin–orbit coupling and by correlation, which are left out, so the figures for any edge that is made of them are only a rough guide.", "Coordinates of k are in the reciprocal axes of the conventional cell.", "The remaining notes are on the crystal's structure and ground state.", "A partly filled 5f shell has several states in r²SCAN, and a calculation can end in one that is up to 0.1 eV per atom above the lowest, with another gap and another ranking of the magnetic orders.", "r²SCAN puts the filled 5f levels of plutonium too high and the empty ones too low, so the real gap may be much wider than r²SCAN's, as it was by 1.5 to 2 eV in our tests of three dioxides.", "r²SCAN can choose the wrong magnetic order, or give one to a crystal that really has none."], "caution": "Some of these results are doubtful; see the notes after them.", "structure": {"cell": {"a": 10.177, "b": 5.917, "c": 5.959, "beta": 124.83}, "sites": [["Sr", "4i", 0.247, 0, 0.73], ["Pu", "2a", 0, 0, 0], ["Hf", "2d", 0, 0.5, 0.5], ["O", "4i", 0.259, 0, 0.1635], ["O", "8j", 0.0555, 0.2551, 0.3156]], "relaxed_in": "r²SCAN", "starting_structure": "a calculated one from the Open Quantum Materials Database"}, "values": {"electron_mass_mₑ": 6.3, "electron_masses_by_direction_mₑ": {"normal to the bc plane": 2.9, "along b": 14, "along c": 15}, "electron_density_of_states_mass_mₑ": 5.4, "effective_density_of_conduction_states_at_300_K_per_cm3": 3.1e+20, "conduction_bottom_at": "zone-boundary point k = (1, 0, −0.5)", "distance_to_the_next_conduction_band_of_its_spin_eV": 0.39, "distance_to_the_conduction_bottom_of_the_other_spin_eV": 1.06, "hole_mass_mₑ": 8.2, "hole_masses_by_direction_mₑ": {"normal to the bc plane": 3.7, "along c": 20, "along b": 22}, "hole_density_of_states_mass_mₑ": 8.8, "effective_density_of_valence_states_at_300_K_per_cm3": 6.6e+20, "valence_top_at": "zone-boundary point k = (0.5, 0.5, −0.5)", "distance_to_the_next_valence_band_of_its_spin_eV": 0.04, "distance_to_the_valence_top_of_the_other_spin_eV": 1.86}, "ground_state": {"method": "r²SCAN", "program": "dft", "energy_above_hull_meV_per_atom": 39, "magnetic_order": "ferromagnetic", "kind_of_order_is_decided_in_this_method": false}, "notes_on_the_results": {"notes": ["HSE06 puts the valence top at zone-boundary point k = (1, 0, −0.5), so the holes' masses may differ from these.", "The gap of these bands, 1.17 eV, is well under HSE06's, 3.49, so their edges may be other states than the real ones, or have other shapes.", "The remaining notes are on the crystal's structure and ground state.", "The ground state's moments on plutonium are the spins alone, without the orbital moments that spin–orbit coupling brings. The real moments on plutonium, and their order, may be quite different, or they may vanish.", "The magnetic order is undecided, since the lowest states are too close to rank with confidence.", "The gap depends on the order: in r²SCAN and on the same k-points, another state, with opposed spins and no net moment, has a gap that is 0.16 eV wider."], "on_the_method": {"known_error": "We have no test on magnets or on bands as narrow as its electrons' and holes', whose masses depend strongly on the functional, and whose real carriers often hop as small polarons."}}, "run_times": {"this_property": ["r²SCAN single point with band energies, 4 runs (10 atoms, 320 k-points, spin-polarised): from 41 s (bands at 100 k-points) to 67 s (bands at 320 k-points) on 16 vCPUs (Intel Xeon), summing to 3.9 min.", "BoltzTraP2, band interpolation and Boltzmann transport (10 atoms, 5 bands, 358 irreducible k-points): 6 s on 4 vCPUs (AMD EPYC).", "Together these used 62 vCPU-minutes."]}}